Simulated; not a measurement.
{"formula": "CaMn3Sn4O12", "space_group": "Im-3", "property": "effective masses", "method": {"name": "r²SCAN+U without spin–orbit coupling or phonons, as the bare bands' conductivity masses, averaged over each edge's carriers at 300 K", "program": "The DFT code and BoltzTraP2 26.3.1"}, "notes": ["The distance to the next band is the least at one k-point, among the states within 0.1 eV of the edge.", "The masses are averaged over magnetic domains.", "The moments are held in their order, which a real crystal may have lost at 300 K. Another order, even of nearly the same energy, can halve or double a heavy mass.", "These masses can depend strongly on the U, and with the same U two codes differed by a quarter in one of our tests. Real carriers in such a crystal may hop as small polarons, which are left out.", "The remaining notes are on the crystal's structure and ground state.", "In our tests on oxides of divalent Mn or Ni, the gap in r²SCAN with a U was mostly too narrow, by up to 1.8 eV.", "r²SCAN+U can choose the wrong magnetic order, or give one to a crystal that really has none."], "caution": "Some of these results are doubtful; see the notes after them.", "structure": {"cell": {"a": 7.808}, "sites": [["Ca", "2a", 0, 0, 0], ["Mn", "6b", 0, 0.5, 0.5], ["Sn", "8c", 0.25, 0.25, 0.25], ["O", "24g", 0, 0.1836, 0.2998]], "relaxed_in": "r²SCAN+U (U = 1.7 eV on Mn)", "starting_structure": "a calculated one from the Open Quantum Materials Database"}, "values": {"electron_mass_mₑ": 0.3, "electron_density_of_states_mass_mₑ": 0.3, "effective_density_of_conduction_states_at_300_K_per_cm3": 4.1e+18, "distance_to_the_next_conduction_band_of_its_spin_eV": 2.71, "hole_mass_mₑ": 13, "hole_density_of_states_mass_mₑ": 19, "effective_density_of_valence_states_at_300_K_per_cm3": 2.1e+21, "distance_to_the_next_valence_band_of_its_spin_eV": 0.0}, "ground_state": {"method": "r²SCAN+U", "program": "dft", "energy_above_hull_meV_per_atom": 49, "magnetic_order": "antiferromagnetic"}, "notes_on_the_results": {"notes": ["The gap of these bands, 0.95 eV, is well under HSE06's, 1.83, so their edges may be other states than the real ones, or have other shapes.", "The magnetic cell is twice as large as the crystal's primitive cell. That folds the bands, so the next band can be the same one, brought from another wavevector."], "on_the_method": {"known_error": "We have no test on magnets or on bands as narrow as its holes', whose masses depend strongly on the functional and the U, and whose real carriers often hop as small polarons."}}, "run_times": {"this_property": ["r²SCAN+U single point with band energies, 6 runs (40 atoms, 108 k-points, spin-polarised): from 47 s (bands at 32 k-points) to 5.1 min (bands at 320 k-points) on 16 vCPUs (AMD EPYC), summing to 15 min.", "BoltzTraP2, band interpolation and Boltzmann transport (40 atoms, 8 bands, 359 irreducible k-points): 11 s on 4 vCPUs (AMD EPYC).", "Together these used 3.9 vCPU-hours."]}}